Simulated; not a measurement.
{"formula": "Y5Ir3", "space_group": "P6_3/mcm", "property": "optical response and colour of a metal", "method": {"name": "r²SCAN", "program": "dft", "known_error": "In our tests on 21 metals, its reflectance near 633 nm missed the measured one by 4 percentage points in the median, but by 19 to 28 in copper, TiN and AuAl₂, and in an earlier test by 38 in VN."}, "notes": ["The spectrum is that of independent particles, without local fields or spin–orbit coupling. The free electrons' damping isn't calculated, but taken as 0.1 eV. The transitions between bands are smeared by 0.1 eV, and their lifetimes, which would smooth peaks and dips, are left out.", "A reflectance is a flat surface's at normal incidence, and the colour is that of its mirror reflection in daylight. They and ε are means over polarisations. The film is free-standing and has that mean ε, and the sunlight is AM1.5G. The sphere is far smaller than the wavelength, and a value for a range is a mean over photon energy.", "The lowest plasmon is taken as the first energy at which ε₁ rises through zero with an ε₂ under 2, or under 5 if that zero is sharp. The strongest peak of energy loss can lie far higher. Over 8 eV ε₁ often grazes zero, so the plasmon can be many eV wide, and another zero could have counted. Its energy hasn't been tested against measurement.", "The remaining notes are on the crystal's structure and ground state.", "A real form can lie above another if it is made at high pressure or temperature. DFT can also misrank two forms, as r²SCAN puts rutile above anatase, and hcp Co above bcc."], "values": {"unscreened_plasma_energy_of_free_electrons_eV": 2.15, "least_unscreened_plasma_energy_over_polarisations_eV": 2.06, "polarisation_of_plasmon_and_onset": "along c", "lowest_plasmon_eV": 11.66, "interband_onset_eV": null, "reflectance_percent": {"450 nm": 51, "550 nm": 52, "633 nm": 57, "650 nm": 59}, "permittivity_at_633_nm": {"ε1": -4.7, "ε2": 19}, "interband_ε2": {"0.5 eV": 60, "0.75 eV": 48, "1 eV": 44, "1.25 eV": 39, "1.5 eV": 30, "2 eV": 17, "3 eV": 15, "5 eV": 6.4}, "plasmonic_quality_−ε1/ε2_at_633_nm": 0.25, "colour_CIELAB": {"L*": 78, "a*": 2, "b*": 1, "C*": 2}, "sunlight_absorbed_by_an_opaque_piece_percent": 41, "daylight_through_a_10_nm_film_percent": 26, "width_of_hyperbolic_range_eV": 0.0, "absorption_of_a_small_sphere_in_water_um2_per_um3": {"400 to 700 nm": 15, "700 to 1350 nm": 4.4}, "mean_interband_ε2_from_800_to_2500_nm": 44}, "structure": {"cell": {"a": 8.307, "c": 6.257}, "sites": [["Y", "4d", "1/3", "2/3", 0], ["Y", "6g", 0.2625, 0, 0.25], ["Ir", "6g", 0.6117, 0, 0.25]], "relaxed_in": "r²SCAN", "starting_structure": "a calculated one from the Materials Project"}, "ground_state": {"method": "r²SCAN", "program": "dft", "energy_above_hull_meV_per_atom": 49, "magnetic_order": "none"}, "notes_on_the_results": {"notes": ["The free electrons' plasma energy is 2.15 eV (2.1 across c and 2.3 along c). The plasmon is given for light polarised along c, where the crystal conducts best. That polarisation's ε₁ first rises through zero at 0.51 eV, but with an ε₂ of 58 that is too damped to count as a plasmon. The lowest zero that is sharp, or has little loss, is the plasmon at 11.66 eV.", "For light polarised along c, the ε₂ of the transitions between bands is already over 1 at 0.3 eV, the lowest energy that is looked at, so no onset is given. A clear window, in which it stays under 1 just above the plasmon, is looked for only where the plasmon lies under 5 eV.", "At 633 nm, by axis, ε is −1.5 + 16i across c and −11 + 23i along c. Depending on the polarisation, it reflects 52% across c and 66% along c, a contrast of 14 points.", "The absorption of a small sphere of it in water has no strong, clear peak between 0.5 and 5 eV, but rises to 83 μm² per μm³ by 5 eV. The sphere's plasmon needs ε₁ near −3.5 and a small ε₂.", "From 2.01 eV to 2.85 eV, ε₁ is negative for one polarisation and positive for another, and that is the widest of several such stretches. But to count as hyperbolic it has to be larger in size than ε₂ in both, and no such range is 0.05 eV wide. Within that stretch it comes nearest at 2.16 eV, where ε is 3.9 + 17i across c and −7.0 + 14i along c.", "The remaining notes are on the crystal's structure and ground state.", "The crystal lies 49 meV per atom above another structure of this formula, one from the Materials Project in space group P4/ncc."]}, "run_times": {"this_property": ["r²SCAN single point with independent-particle optics (16 atoms, 189 k-points, 185 empty bands): 67 min on 4 vCPUs (AMD EPYC)."]}}